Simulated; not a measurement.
{"formula": "La3Pt5Zn6", "space_group": "Pmmn", "property": "orbital make-up of the electronic states", "method": {"name": "r²SCAN, with Löwdin's projections of the states", "program": "our DFT code", "known_error": "In our tests on 61 crystals, our DFT code and VASP agreed within 0.05 eV on a centre and 1 point on a share nine times in ten, but another choice of orbitals often changes a share by 10 to 60% of itself, and typically moves a centre by 0.1 eV, or by 0.3 for an early metal's d and 0.7 for a metal's p."}, "notes": ["Our DFT code projects the states on free atoms' orbitals, made orthogonal by Löwdin's method, and our own script averages over energy, so counts and shares are approximate.", "A shell's centre is the mean energy of the middle 80% of its filled states, over all its element's atoms, and its marks are the means around their 10% and 90% points. Its count includes its share of the bonds, so a formally empty shell has one too.", "In our tests against measurement (in arXiv:1505.05245 and arXiv:2007.11150), r²SCAN put the d states of Zn and Cd 1.6 to 3.2 eV too high.", "Energies are from the Fermi level, and states are counted down to −12 eV, or −17 for La 5d and Zn 3d. A shell may have gaps between its marks, so its centre is a mean and needn't be a level. Weight in a distant band can pull a mark far out, and the centre too.", "Densities of states are of both spins, and are converged to about 5%, except beside narrow peaks and in dips. Those at the Fermi level are averaged over about 0.1 eV, so beside a steep edge they take in its tail.", "The d shell of La is wide enough to take in part of the neighbours' states, so its weight in the filled states and at the Fermi level can be too high.", "The f shell of La is empty in the free atom, so its count is mixed in from other states, and its weight in the filled states and at the Fermi level depends much on the projection.", "These states are calculated without spin–orbit coupling, which would split Pt 5d."], "caution": "Some of these results are doubtful; see the notes after them.", "values": {"filled_shells": {"La 5d": {"electrons_per_atom": 2.4, "centre_eV": -3.01, "lower_mark_eV": -6.3, "upper_mark_eV": -0.3}, "La 4f": {"electrons_per_atom": 0.2, "centre_eV": -2.24, "lower_mark_eV": -4.9, "upper_mark_eV": -0.2}, "Pt 5d": {"electrons_per_atom": 9.2, "centre_eV": -3.37, "lower_mark_eV": -5.1, "upper_mark_eV": -2.1}, "Zn 3d": {"electrons_per_atom": 10.0, "centre_eV": -7.42, "lower_mark_eV": -7.8, "upper_mark_eV": -6.9}}, "states_at_the_fermi_level_per_eV_per_atom": 0.54, "mean_states_per_eV_per_atom_in_ranges_from_the_fermi_level": {"−1.5 to 0 eV": 0.4, "−0.3 to 0 eV": 0.47, "0 to 0.3 eV": 0.56, "0 to 1.5 eV": 0.53}, "shares_at_the_fermi_level_percent": {"La 5d": 37, "Pt 5d": 14, "La 4f": 5, "Zn 3d": 1, "the rest": 44}, "states_at_the_fermi_level_per_eV_per_atom_of_its_element": {"La 5d": 0.94, "La 4f": 0.11, "Pt 5d": 0.2, "Zn 3d": 0.009}}, "structure": {"origin_choice": 2, "cell": {"a": 4.284, "b": 12.913, "c": 9.652}, "sites": [["La", "2a", 0.25, 0.25, 0.2348], ["La", "4e", 0.25, 0.56, 0.2506], ["Pt", "2a", 0.25, 0.25, 0.6993], ["Pt", "4e", 0.25, 0.1378, 0.9562], ["Pt", "4e", 0.25, 0.5901, 0.638], ["Zn", "2b", 0.25, 0.75, 0.0484], ["Zn", "2b", 0.25, 0.75, 0.4735], ["Zn", "4e", 0.25, 0.1029, 0.5145], ["Zn", "4e", 0.25, 0.5663, 0.9165]], "relaxed_in": "r²SCAN", "starting_structure": "a calculated one from the Alexandria database"}, "ground_state": {"method": "r²SCAN", "program": "our DFT code", "energy_above_hull_meV_per_atom": 21, "magnetic_order": "none"}, "notes_on_the_results": {"notes": ["Within 1.5 eV of the Fermi level the density of states, per eV and atom and averaged over about 0.1 eV, is highest (0.63) at +1.20 eV. It stays above half of that from −0.68 to +1.48 eV. Within 1.5 eV of the Fermi level it is lowest (0.27) at −0.80 eV.", "The rest of the states lies in shells that aren't named, such as most elements' outer s, or in no orbital, as between the atoms. At the Fermi level it is so large that the named shells are a poor description. Most metals' empty p shells aren't projected on, so their neighbours' counts and shares take in part of that weight."]}, "run_times": {"this_property": ["Our DFT code, r²SCAN single point with density of states (28 atoms, 96 k-points, 525-point k-mesh for the density of states): 3.3 min on 16 vCPUs (Intel Xeon)."]}}